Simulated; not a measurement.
{"formula": "BaMg2(BO3)2", "space_group": "P-1", "property": "effective masses", "method": {"name": "r²SCAN without spin–orbit coupling or phonons, as the bare bands' conductivity masses, averaged over each edge's carriers at 300 K", "program": "The DFT code and BoltzTraP2 26.3.1", "known_error": "We have no test on bands as narrow as its holes', whose masses depend strongly on the functional, and whose real carriers often hop as small polarons, while in our tests the electrons' masses of 12 semiconductors were 8% off HSE06's."}, "notes": ["A carrier's mass is the harmonic mean over directions.", "The distance to the next band is the least at one k-point, among the states within 0.1 eV of the edge.", "Coordinates of k are in the reciprocal axes of the conventional cell.", "The remaining notes are on the crystal's structure and ground state.", "The gap in r²SCAN is typically 20 to 30% too narrow, by our tests."], "structure": {"cell": {"a": 4.975, "b": 5.183, "c": 6.91, "alpha": 86.47, "beta": 73.28, "gamma": 62.34}, "sites": [["Ba", "1a", 0, 0, 0], ["Mg", "2i", 0.4243, 0.3219, 0.6433], ["B", "2i", 0.2685, 0.3068, 0.2723], ["O", "2i", 0.0225, 0.535, 0.2233], ["O", "2i", 0.3368, 0.022, 0.2404], ["O", "2i", 0.478, 0.3542, 0.3465]], "relaxed_in": "r²SCAN", "starting_structure": "a calculated one from the Alexandria database"}, "values": {"electron_mass_mₑ": 0.52, "electron_masses_by_direction_mₑ": {"at 29° from [1−1−1]": 0.44, "at 22° from [01−1]": 0.51, "at 7° from [111]": 0.65}, "electron_density_of_states_mass_mₑ": 0.52, "effective_density_of_conduction_states_at_300_K_per_cm3": 9.4e+18, "conduction_bottom_at": "Γ", "distance_to_the_next_conduction_band_eV": 1.61, "hole_mass_mₑ": 6.6, "hole_masses_by_direction_mₑ": {"at 14° from [101]": 3.0, "at 24° from [11−1]": 14, "at 15° from the normal to the ac plane": 19}, "hole_density_of_states_mass_mₑ": 11, "effective_density_of_valence_states_at_300_K_per_cm3": 8.6e+20, "valence_top_at": "zone-boundary point k = (0, 0, 0.5)", "distance_to_the_next_valence_band_eV": 0.07}, "ground_state": {"method": "r²SCAN", "program": "dft", "energy_above_hull_meV_per_atom": 71, "magnetic_order": "none"}, "run_times": {"this_property": ["r²SCAN single point with band energies, 5 runs (11 atoms, 75 k-points): from 6 s (bands at 307 k-points) to 13 s (bands at 320 k-points) on 16 vCPUs (AMD EPYC), summing to 47 s.", "r²SCAN single point with band energies (11 atoms, 75 k-points, bands at 1 k-point): 11 s on 4 vCPUs (AMD EPYC).", "BoltzTraP2, band interpolation and Boltzmann transport (11 atoms, 3 bands, 702 irreducible k-points): 15 s on 4 vCPUs (Intel Xeon).", "Together these used 14 vCPU-minutes."]}}